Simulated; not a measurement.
{"formula": "Na2PtRh2O6", "space_group": "C2/m", "property": "orbital make-up of the electronic states", "method": {"name": "r²SCAN, with Löwdin's projections of the states", "program": "our DFT code", "known_error": "In our tests on 61 crystals, our DFT code and VASP agreed within 0.05 eV on a centre and 1 point on a share nine times in ten, but another choice of orbitals often changes a share by 10 to 60% of itself, and typically moves a centre by 0.1 eV, or by 0.3 for an early metal's d and 0.7 for a metal's p."}, "notes": ["Our DFT code projects the states on free atoms' orbitals, made orthogonal by Löwdin's method, and our own script averages over energy, so counts and shares are approximate.", "A shell's centre is the mean energy of the middle 80% of its filled states, over all its element's atoms, and its marks are the means around their 10% and 90% points. Its count includes its share of the bonds, so a formally empty shell has one too.", "What a shell has below the lowest energy that is counted, as in the 2s bands of N, O and F, is left out, so its count can be short.", "Energies are from the valence-band top, and states are counted down to −12 eV. A shell may have gaps between its marks, so its centre is a mean and needn't be a level. Weight in a distant band can pull a mark far out, and the centre too.", "The shares of the highest filled and the lowest empty state are means over any states that are degenerate with them. Those within 0.3 eV can differ, since a flatter band nearby can outweigh that state.", "The rest of the states lies in shells that aren't named, such as most elements' outer s, or in no orbital, as between the atoms. Most metals' empty p shells aren't projected on, so their neighbours' counts and shares take in part of that weight.", "These states are calculated without spin–orbit coupling, which would split Pt 5d.", "The remaining notes are on the crystal's structure and ground state.", "In our tests on compounds of Rh, Ir, Pd, Pt or Au with oxygen or a halogen, the gap in r²SCAN was typically 30 to 50% narrower than HSE06's, which may itself be too wide."], "structure": {"cell": {"a": 5.359, "b": 9.275, "c": 5.56, "beta": 109.2}, "sites": [["Na", "4g", 0, 0.1689, 0], ["Pt", "2c", 0, 0, 0.5], ["Rh", "4h", 0, 0.3342, 0.5], ["O", "4i", 0.2618, 0, 0.3055], ["O", "8j", 0.2291, 0.167, 0.6918]], "relaxed_in": "r²SCAN", "starting_structure": "a calculated one from the Alexandria database"}, "values": {"filled_shells": {"Pt 5d": {"electrons_per_atom": 7.7, "centre_eV": -4.2, "lower_mark_eV": -7.0, "upper_mark_eV": -1.3}, "Rh 4d": {"electrons_per_atom": 7.3, "centre_eV": -2.25, "lower_mark_eV": -6.4, "upper_mark_eV": -0.3}, "O 2p": {"electrons_per_atom": 4.9, "centre_eV": -4.44, "lower_mark_eV": -6.8, "upper_mark_eV": -1.3}}, "shares_within_0.3_eV_of_the_valence_band_top_percent": {"Rh 4d": 62, "O 2p": 31, "Pt 5d": 4, "the rest": 3}, "shares_within_0.3_eV_of_the_conduction_band_bottom_percent": {"Pt 5d": 32, "O 2p": 30, "Rh 4d": 22, "the rest": 16}, "shares_of_the_highest_filled_state_percent": {"Rh 4d": 53, "O 2p": 36, "Pt 5d": 6, "the rest": 5}, "shares_of_the_lowest_empty_state_percent": {"Pt 5d": 33, "O 2p": 26, "Rh 4d": 23, "the rest": 19}}, "ground_state": {"method": "r²SCAN", "program": "our DFT code", "energy_above_hull_meV_per_atom": 19, "magnetic_order": "none"}, "run_times": {"this_property": ["Our DFT code, r²SCAN single point with density of states (11 atoms, 180 k-points, 1,859-point k-mesh for the density of states): 11 s on 16 vCPUs (AMD EPYC)."]}}